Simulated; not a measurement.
{"subject": "Diffusion of one Pt adatom on bare ZrN(100)", "series": ["Adatoms on bare ZrN(100), in which the adatom changes", "Pt adatoms on bare faces of compounds and semiconductors, in which the substrate changes"], "substrate": "The cell has Zr₃₆N₃₆ and one adatom, in 9.71 × 9.71 Å at 90°, and is 22.4 Å high. The slab was cut from the bulk crystal, with 4 atomic layers. The lowest 2 are held at the bulk's places. Its lattice constants are r²SCAN+rVV10's. The clean slab was relaxed in each semilocal method, also from one random shake, which found nothing lower by over 0.02 eV.", "method": {"r²SCAN+rVV10": "Plane-wave PAW in the DFT code, with a cutoff of 570 eV (the middle of a smooth one), 3 × 3 k-points centred on Γ, Gaussian smearing of 0.15 eV extrapolated to zero, and a dipole correction. Spin is collinear, with a free moment. Each site and saddle is converged to 0.03 eV/Å on DFT's own forces, and each saddle's DFT curvature along its path is negative or nearly zero, unless a doubt says otherwise. Forces had an SCF tolerance of 1e-6 eV an atom, which is looser than the default. Each energy had the default, and the program's search for lower electronic states.", "rev-vdW-DF2": "Converged in the same way in the same cell, with a cutoff of 510 eV. Its points began at r²SCAN+rVV10's, and it had no search of its own for other sites or paths.", "RPBE": "Converged in the same way in the same cell, with a cutoff of 510 eV. Its points began at r²SCAN+rVV10's, and it had no search of its own for other sites or paths.", "search": "The learned potential PET-MAD-S v1.6.0, corrected to this case's 18 r²SCAN+rVV10 points, proposed the structures. From 6 unlike places it found 2 sites and traced 3 paths between sites. Exchange with the surface's atoms isn't covered. Every energy here is DFT's, but which sites a saddle joins, and the stability of each point in other directions, rest on that corrected potential.", "left_out": "The energies have no zero-point or thermal part, and no spin–orbit coupling. The cell is neutral, and the surface has no defects but those named."}, "known_errors": ["Against 87 measured barriers on flat faces, mostly of metals, r²SCAN+rVV10's median error is 26% (0.08 eV), more often too high than too low, which misses our mark of 20%. Between cases that share an adatom or a substrate and differ by over 0.1 eV, it has the right order in 169 of 186 pairs, with a mean error of 47% of the mean difference. The measurements have errors too, and those of different laboratories sometimes differ severalfold. Only 9 of them aren't on metals (Ge(001), Si(001), TiO2(110), graphene), and there the median error is 31% (0.09 eV), or 26% in PBEsol.", "Against 26 measured adsorption energies of metal atoms, nearly all on metals, r²SCAN+rVV10's median error is 26% (0.53 eV; always guessing the measured median gives 15%), and it binds too strongly in 21. That misses our mark of 10%.", "A harder search from other starts, begun on another potential, was made for 19 random cases of this sort (4 slower ones, on the less symmetric faces above all, had not ended, and may do worse). It changed 1 of 18 barriers by over 0.03 eV (+0.12 eV), and 3 more had a value in only one of the searches. Rearranged structures are only met by chance, and it met one over 0.1 eV below the usual search's lowest in 4 of those cases. In one its lowest site was 0.1 eV (3%) lower.", "Thicker or wider slabs of this sort weren't tried with an adatom."], "meanings": "An adsorption energy is from the clean slab and the free atom, and is negative where the atom binds. A barrier for hopping is the highest saddle on the lowest route that was found from the adatom's lowest site to a copy of it, less that site's energy. A structure counts as rearranged, and not as a site, if an atom of the slab has left its place, or if the adatom lies over 2 Å below where it would touch the slab from above (by covalent radii).", "doubts": ["Some of these results are doubtful; see the notes after them."], "energies_eV": {"barrier for hopping, in the easiest direction": {"r²SCAN+rVV10": 0.259, "rev-vdW-DF2": 0.21, "RPBE": 0.336}, "adsorption energy": {"r²SCAN+rVV10": -5.269, "rev-vdW-DF2": -5.077, "RPBE": -4.37}}, "agreement_between_methods": ["The barrier for hopping spans 0.126 eV among these 3 methods, or 47% of their mean size.", "The adsorption energy spans 0.899 eV among these 3 methods, or 18% of their mean size.", "They agree on the sign of each energy that more than one of them gives."], "rates_per_second": {"about": "At 25, 100, 250 and 400 °C, for crossing one copy of that saddle from the site that its barrier counts from, by transition-state theory with no tunnelling or recrossing. Every method takes r²SCAN+rVV10's prefactors, which treat the adatom alone, on a held slab, as a quantum harmonic oscillator. The prefactors haven't been checked against measurements, and an error of 0.1 eV in a barrier changes a rate 49-fold at 25 °C and 5.6-fold at 400 °C.", "hopping, in the easiest direction": {"prefactor": "1.4e12, 1.4e12, 1.4e12, 1.4e12 (from vibrations of 1.1, 1.7 and 3.7 THz at the site, and 1.5 and 3.2 THz across the saddle)", "r²SCAN+rVV10": "6.0e7, 4.6e8, 4.6e9, 1.7e10", "rev-vdW-DF2": "4.1e8, 2.1e9, 1.4e10, 3.8e10", "RPBE": "3.0e6, 4.2e7, 8.3e8, 4.4e9", "fastest_over_slowest": "1.3e2, 50, 16, 8.8"}}, "routes_in_r²SCAN+rVV10": {"barrier for hopping, in the easiest direction": "Routes of this height span the whole plane. On the corrected potential one of them has 2 moves, of 1.7 and 1.7 Å, and advances by (0.0, 3.2) Å."}, "sites_and_saddles_in_r²SCAN+rVV10": {"lowest site": {"nearest_neighbours_A": "2 Zr at 2.63", "height_over_the_clean_slab's_outermost_atom_A": 2.19, "most_displaced_atom_of_the_slab": "Zr, by 0.24 Å", "adatom's_Bader_charge_e": -1.04, "adatom's_Hirshfeld_moment_muB": 0.0, "change_in_the_work_function_eV": 1.03, "atoms_around_the_adatom_A": "Pt 0.00 0.00 0.00; Zr 0.00 -1.58 -2.10; Zr 0.00 1.58 -2.10; N -1.72 0.00 -2.37; N 1.72 0.00 -2.37; N -1.60 3.22 -2.19; N 1.60 3.22 -2.19; N -1.60 -3.22 -2.19; N 1.60 -3.22 -2.19"}, "saddle of the hop": {"energy_over_the_lowest_site_eV": 0.259, "nearest_neighbours_A": "1 N at 2.29, 2 Zr at 2.70", "height_over_the_clean_slab's_outermost_atom_A": 1.94, "most_displaced_atom_of_the_slab": "N, by 0.23 Å", "adatom's_Bader_charge_e": -0.94, "adatom's_Hirshfeld_moment_muB": 0.34, "cell's_moment_muB": 0.08, "change_in_the_work_function_eV": 1.12, "adatom's_rough_share_of_the_motion_along_the_path": 0.7, "atoms_around_the_adatom_A": "Pt 0.00 0.00 0.00; N -0.78 0.00 -2.15; Zr 0.96 -1.62 -1.94; Zr 0.96 1.62 -1.94; N 2.62 0.00 -2.04; Zr -2.30 -1.62 -2.06; Zr -2.30 1.62 -2.06; N -0.66 -3.23 -1.96; N -0.66 3.24 -1.96"}, "other site 1": {"energy_over_the_lowest_site_eV": 0.146, "nearest_neighbours_A": "1 N at 2.07, 1 Zr at 2.97, 3 Zr at 2.98", "height_over_the_clean_slab's_outermost_atom_A": 1.81, "most_displaced_atom_of_the_slab": "N, by 0.26 Å", "adatom's_Bader_charge_e": -0.86, "adatom's_Hirshfeld_moment_muB": 0.79, "cell's_moment_muB": 0.38, "change_in_the_work_function_eV": 1.01, "atoms_around_the_adatom_A": "Pt 0.00 0.00 0.00; N 0.00 0.00 -2.07; Zr -1.63 1.63 -1.88; Zr 1.63 1.63 -1.88; Zr -1.63 -1.64 -1.88; Zr 1.63 -1.64 -1.88; N 0.00 3.24 -1.84; N -3.24 0.00 -1.84; N 3.24 0.00 -1.84; N 0.00 -3.25 -1.84; Zr 0.00 0.00 -4.20"}}, "clean_surface": {"work_function_eV": {"r²SCAN+rVV10": 2.27, "rev-vdW-DF2": 2.72, "RPBE": 2.16}, "top_layer's_d_band_centre_from_the_Fermi_level_eV": {"r²SCAN+rVV10": {"Zr": 1.39}}}, "free_atom": {"moment_muB": {"r²SCAN+rVV10": 2.0, "rev-vdW-DF2": 2.0, "RPBE": 2.0}, "has_fractional_occupations_in": ["rev-vdW-DF2"]}, "notes_on_the_results": {"doubts": ["For the lowest site, saddle of the hop, other site 1 and clean slab, the program warned in r²SCAN+rVV10 that some electron density remains in the middle of the vacuum.", "For the lowest site, saddle of the hop, other site 1 and clean slab, the program warned in rev-vdW-DF2 that some electron density remains in the middle of the vacuum.", "For the lowest site, saddle of the hop, other site 1 and clean slab, the program warned in RPBE that some electron density remains in the middle of the vacuum."]}, "run_times": ["r²SCAN+rVV10 relaxation of a clean slab (72 atoms): 314 s on 16 vCPUs (AMD EPYC).", "search for sites and paths on the learned potential PET-MAD-S v1.6.0 (73 atoms): 62 s on 8 vCPUs (AMD EPYC).", "r²SCAN+rVV10 single points that steer the search in the DFT code, 4 runs (73 atoms): 66 to 204 s each on 16 vCPUs (AMD EPYC).", "search for sites and paths on the learned potential PET-MAD-S v1.6.0, corrected to the DFT points so far, 6 runs (73 atoms): 109 to 161 s each on 8 vCPUs (AMD EPYC, Intel Xeon).", "r²SCAN+rVV10 points that settle a minimum, and its search for lower states, in the DFT code, 2 runs (73 atoms): 429 to 441 s each on 16 vCPUs (AMD EPYC).", "r²SCAN+rVV10 points that settle a saddle, and its search for lower states, in the DFT code (73 atoms): 731 s on 16 vCPUs (AMD EPYC).", "r²SCAN+rVV10 single point of a clean slab, with the search for lower states, in the DFT code (72 atoms): 579 s on 16 vCPUs (AMD EPYC).", "r²SCAN+rVV10 states of a free atom in the DFT code (1 atoms): 323 s on 8 vCPUs (AMD EPYC).", "r²SCAN+rVV10 single points for the adatom's vibrations in the DFT code, 2 runs (73 atoms): 172 to 592 s each on 16 vCPUs (AMD EPYC).", "rev-vdW-DF2 relaxation of a clean slab, 2 runs (72 atoms): 18 to 188 s each on 16 vCPUs (AMD EPYC).", "rev-vdW-DF2 single point of a clean slab, with the search for lower states, in the DFT code (72 atoms): 168 s on 16 vCPUs (AMD EPYC).", "rev-vdW-DF2 states of a free atom in the DFT code (1 atoms): 52 s on 8 vCPUs (AMD EPYC).", "rev-vdW-DF2 points that settle a minimum, and its search for lower states, in the DFT code, 2 runs (73 atoms): 210 to 228 s each on 16 vCPUs (AMD EPYC).", "rev-vdW-DF2 points that settle a saddle, and its search for lower states, in the DFT code (73 atoms): 615 s on 16 vCPUs (AMD EPYC).", "RPBE relaxation of a clean slab, 2 runs (72 atoms): 15 to 161 s each on 16 vCPUs (AMD EPYC).", "RPBE single point of a clean slab, with the search for lower states, in the DFT code (72 atoms): 232 s on 16 vCPUs (AMD EPYC).", "RPBE states of a free atom in the DFT code (1 atoms): 31 s on 8 vCPUs (AMD EPYC).", "RPBE points that settle a minimum, and its search for lower states, in the DFT code, 2 runs (73 atoms): 192 to 254 s each on 16 vCPUs (AMD EPYC).", "RPBE points that settle a saddle, and its search for lower states, in the DFT code (73 atoms): 402 s on 16 vCPUs (AMD EPYC)."]}